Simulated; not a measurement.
{"formula": "GdSi", "space_group": "Pnma", "property": "relaxed structure and ground state", "method": {"name": "BLYP", "program": "dft", "in_general": "The crystal is relaxed with density functional theory in a plane-wave PAW code, using BLYP, a GGA functional, with spin. DFT starts from a learned potential's guess (PET-MAD or PET-OMat) where that lies near the starting structure, and from the starting structure too where the guess goes far. A few collinear magnetic orders are tried wherever a moment survives, and the relaxation keeps the starting symmetry unless such an order lowers it. All this is at 0 K, for perfectly ordered crystals, without zero-point energy, spin–orbit coupling, a Hubbard U or long-range dispersion forces."}, "values": {"volume_Å3_per_atom": 23.42, "density_g_per_cm3": 6.57, "formation_energy_eV_per_atom": -0.662, "band_gap_eV": 0.0, "magnetic_order": "antiferromagnetic", "net_spin_moment_μB_per_formula_unit": 0.0, "largest_atomic_spin_moment_μB": 7.01}, "structure": {"cell": {"a": 8.169, "b": 3.922, "c": 5.848}, "sites": [["Gd", "4c", 0.1789, 0.25, 0.1139], ["Si", "4c", 0.0383, 0.25, 0.628]], "relaxed_in": "BLYP", "starting_structure": "a measured one from the Crystallography Open Database", "before_relaxation": {"space_group": "Pnma", "cell": {"a": 7.973, "b": 3.858, "c": 5.753}, "sites": [["Gd", "4c", 0.1791, 0.25, 0.1143], ["Si", "4c", 0.0371, 0.25, 0.6269]]}}, "measured": ["Measured at an unlisted temperature: a = 7.973 Å, b = 3.858 Å and c = 5.753 Å (Nagaki and Simon, Acta Crystallographica C, 1990; COD 9007791). The relaxed volume is 5.9% larger. In the measured cell, the relaxed fractional coordinates put every atom within 0.02 Å of its measured place."], "notes_on_the_results": {"notes": ["Relaxed GdSi: space group Pnma, 8 atoms in the primitive cell, 23.42 Å³ per atom, 6.57 g/cm³", "Neighbours: Gd has 7 Si at 3.03 to 3.26 Å and 6 Gd (4 at 3.71 and 2 at 3.76 Å). Si has 2 Si at 2.55 Å (101° apart) and 7 Gd at 3.03 to 3.26 Å.", "Formation energy: −0.662 eV per atom, from hcp Gd (space group P6_3/mmc, antiferromagnetic in BLYP, unlike the real metal) and Si (space group Fd-3m).", "Magnetism: antiferromagnetic, with no net moment. Spins are opposed in half of the Gd–Gd pairs at 3.71 Å and in half at 3.76 Å. The moments within atomic spheres, whose radii are about 0.4 of each atom's shortest bond and so grow with it, are Gd ±7.01 μB.", "This is the lowest state found from 13 collinear starts. On the structure relaxed from parallel spins, rougher runs with fewer k-points give the states these energies in meV per Gd, by the share of Gd–Gd pairs that are opposed: this order (half at 3.70 Å, half at 3.77 Å, all at 4.38 Å, none at 5.84 Å and 1/3 at 5.89 Å), −8.6; half at 3.70 Å, half at 3.77 Å, none at 4.38 Å, none at 5.84 Å and 2/3 at 5.89 Å, −6.5; half at 3.70 Å, half at 3.77 Å, half at 4.38 Å, none at 5.84 Å and half at 5.89 Å, −5.0; none at 3.70 Å, all at 3.77 Å, all at 4.38 Å, none at 5.84 Å and all at 5.89 Å, −2.6; parallel, 0; all at 3.70 Å, none at 3.77 Å, all at 4.38 Å, none at 5.84 Å and all at 5.89 Å, +4.5. With each relaxed and with the full k-points, this state lies 7.8 meV per Gd below parallel spins. The list leaves out further states, from −2.6 up.", "Band gap (BLYP): none, so it is a metal. The density of states at the Fermi level, averaged over about 0.1 eV, is 0.54 per eV per atom."]}, "run_times": {"this_calculation": ["BLYP single point, 11 runs (8 atoms, spin-polarised): from 6 s (48 k-points) to 34 s (500 k-points) on 4 vCPUs, summing to 2.6 min.", "BLYP single point, 11 runs (16 atoms, spin-polarised): from 6 s (90 k-points, light settings) to 38 s (250 k-points) on 16 vCPUs, summing to 2.8 min.", "BLYP relaxation, 3 runs (spin-polarised): from 7 s (8 atoms, 210 k-points, 6 steps) to 21 s (16 atoms, 250 k-points, 5 steps) on 16 vCPUs (AMD EPYC), summing to 47 s.", "BLYP single point with band energies (16 atoms, 250 k-points, bands at 192 k-points, spin-polarised): 94 s on 16 vCPUs (Intel Xeon).", "Together these used 92 vCPU-minutes."]}}